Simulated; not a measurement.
{"formula": "Hf2ON2", "space_group": "P1", "property": "band gap", "method": {"name": "HSE06, without phonons or spin–orbit coupling, but for the values that name the coupling", "program": "dft", "known_error": "In our tests on 150 semiconductors to which it gave 1 to 4 eV, HSE06 missed the measured gap by 0.3 eV on average, and was up to about 1 eV too narrow in ionic ones."}, "notes": ["HSE06's band edges were sought on its k-mesh, at points where the ground state's bands lie at or near their edges, and where its own levels pointed to a narrower gap. So a place that symmetry doesn't fix is usually taken from those bands, and is only rough.", "The change that spin–orbit coupling makes to the gap is from HSE06 made self-consistent with it.", "Coordinates of k are in the reciprocal axes of the conventional cell."], "values": {"band_gap_eV": 3.1, "gap_type": "indirect", "valence_top_at": "near k = (0.21, 0.23, −0.2)", "conduction_bottom_at": "Γ", "least_direct_gap_eV": 3.15, "least_direct_gap_at": "Γ", "band_gap_with_spin_orbit_eV": 3.08, "least_direct_gap_with_spin_orbit_eV": 3.15}, "structure": {"cell": {"a": 8.693, "b": 8.703, "c": 8.711, "alpha": 109.41, "beta": 109.48, "gamma": 109.4}, "sites": [["Hf", "1a", 0, 0, 0], ["Hf", "1a", 0.0041, 0.4779, 0.4836], ["Hf", "1a", 0.0356, 0.2459, 0.776], ["Hf", "1a", 0.2165, 0.453, 0.2399], ["Hf", "1a", 0.2462, 0.6942, 0.9542], ["Hf", "1a", 0.2524, 0.2067, 0.4536], ["Hf", "1a", 0.2951, 0.0305, 0.7478], ["Hf", "1a", 0.4741, 0.7377, 0.6999], ["Hf", "1a", 0.4897, 0.4702, 0.9807], ["Hf", "1a", 0.5128, 0.9926, 0.5034], ["Hf", "1a", 0.534, 0.238, 0.2771], ["Hf", "1a", 0.7265, 0.9631, 0.2468], ["Hf", "1a", 0.7457, 0.7738, 0.5276], ["Hf", "1a", 0.7542, 0.2757, 0.0286], ["Hf", "1a", 0.7777, 0.5151, 0.7393], ["Hf", "1a", 0.9594, 0.7292, 0.2002], ["O", "1a", 0.0379, 0.9679, 0.7528], ["O", "1a", 0.059, 0.7664, 0.0136], ["O", "1a", 0.2295, 0.7636, 0.7345], ["O", "1a", 0.2308, 0.9407, 0.4548], ["O", "1a", 0.4503, 0.9522, 0.2138], ["O", "1a", 0.5137, 0.7352, 0.9625], ["O", "1a", 0.739, 0.7102, 0.2642], ["O", "1a", 0.7595, 0.5234, 0.4709], ["N", "1a", 0.0152, 0.5399, 0.2708], ["N", "1a", 0.2422, 0.4559, 0.5083], ["N", "1a", 0.2614, 0.2543, 0.7178], ["N", "1a", 0.2722, 0.2238, 0.2147], ["N", "1a", 0.2792, 0.5072, 0.0386], ["N", "1a", 0.4709, 0.7168, 0.4452], ["N", "1a", 0.4878, 0.2491, 0.0245], ["N", "1a", 0.5374, 0.2593, 0.5338], ["N", "1a", 0.5427, 0.0201, 0.7604], ["N", "1a", 0.7314, 0.4842, 0.9493], ["N", "1a", 0.7317, 0.7476, 0.7637], ["N", "1a", 0.7742, 0.2159, 0.2572], ["N", "1a", 0.7764, 0.0304, 0.5217], ["N", "1a", 0.954, 0.2124, 0.9752], ["N", "1a", 0.9657, 0.9928, 0.2287], ["N", "1a", 0.9894, 0.4497, 0.721]], "relaxed_in": "r²SCAN", "starting_structure": "a calculated one from the Materials Project"}, "ground_state": {"method": "r²SCAN", "program": "dft", "energy_above_hull_meV_per_atom": 2, "band_gap_eV": 2.37, "band_gap_with_spin_orbit_eV": 2.36, "magnetic_order": "none"}, "notes_on_the_results": {"notes": ["At their nearest, the two edges' k-points lie 0.27 Å⁻¹ apart."]}, "run_times": {"this_property": ["HSE06 single point with band energies (40 atoms, 3×3×3 k-mesh, bands at 8 k-points): 3.1 min on 32 vCPUs (AMD EPYC).", "HSE06 single point with band energies (40 atoms, 8 k-points, bands at 1 k-point): 60 s on 16 vCPUs (AMD EPYC).", "HSE06+SOC single point with band energies (40 atoms, 8 k-points, bands at 1 k-point): 29 min on 8 vCPUs (AMD EPYC).", "Together these used 5.8 vCPU-hours."]}}